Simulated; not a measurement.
{"material": "PbZr₀.₅Ti₀.₅O₃/KNbO₃ on GdScO₃(001)", "family": "junctions of perovskite oxides", "design": {"substrate": "GdScO3", "face": "001", "first": "PbZr0.5Ti0.5O3", "second": "KNbO3"}, "junction": "PbZr₀.₅Ti₀.₅O₃/KNbO₃ on GdScO₃(001)", "structure": "perovskite", "substrate": "GdScO₃", "face": "(001)", "method": {"program": "dft", "version": "0.2.0 for most permittivities and relaxations of superlattices", "settings": "PAW at 520 eV. Each layer is relaxed in r²SCAN as a strained bulk crystal. Its band edges are those of a dielectric-dependent hybrid, which is PBE0 with its share of exact exchange set once to the inverse of the layer's electronic permittivity in r²SCAN. r²SCAN adds the shifts from a finer k-mesh and from spin–orbit coupling. The potentials at the atoms of an r²SCAN superlattice line up the two layers, whose middles are held while the interfaces relax, and the barriers are the mean of its two interfaces'."}, "check_against_measurements": {"summary": "The barrier for holes was compared with five measured junctions (Schafranek et al., 2011; Treske et al., 2015; Baniecki et al., 2017; Kim et al., 2019; Hoffmann et al., 2026), which are too few for a verdict. Two of the five are photoemission values that their authors think 0.3 and 0.4 eV too small, and two more junctions were left out since laboratories disagree. Its mean error was 0.58 eV in a value, more than the measured values' mean size of 0.34 eV, and 0.43 eV in a change between two junctions, which beats predicting no change (0.73 eV) only through one of the five. Two barriers calculated as 1.1 eV were measured as 0.16 and 0.30 eV, and one calculated as −0.54 eV as 0.15 eV. HSE06, which hadn't been chosen beforehand, did better on the same five, with 0.37 eV in a value and 0.16 eV in a change. The barrier for electrons did worse than predicting no change, with a mean error of 1.2 eV on six junctions, whose values were derived from valence offsets and gaps, or from tunnelling fits that their authors call underestimates (Kim et al., 2017 and 2019; Cho et al., 2021). Alloys and the gaps are unchecked.", "properties": {"barrier for holes": {"bar": "missed, with too few cases, an error in a change of 0.43 eV, against a bar of 0.35 and 0.73 for predicting no change, and an error in a value of 0.58 eV, against a bar of 0.17", "least_change_taken_as_resolved": "0.75 eV"}}, "failed": {"barrier for electrons": "an error in a change of 0.83 eV, against a bar of 0.13 and 0.27 for predicting no change"}}, "warnings": "An alloy is one small ordered cell, the interfaces are undoped, and the atoms don't vibrate. Whether a layer could be grown, or would relax its strain, separate or take another structure, is untested. Each bulk layer keeps a centre of inversion, so a ferroelectric is calculated unpolarised. The superlattice's free planes can polarise. In five junctions with a titanate, barring their moves in the plane changed the r²SCAN line-up by up to 0.05 eV. Relaxed in the DFT code's r²SCAN, eleven alloys' lattice constants lay from 0.1% below to 0.8% above the interpolated ones, so an alloy's strains can be out by that much. Two B cations in equal amounts are in rock-salt order, whose gap may be far from a random alloy's. The layers share an AO plane at one interface and a BO₂ plane at the other, and the barriers are the mean of the two. Those planes leave no charge even where the cations' valences differ, so any electron gas is left out.", "definitions": "The barrier for electrons is the second layer's conduction edge less the first's, and that for holes is the first's valence edge less the second's. Of the four methods, the last is the result, and the only one that the check against measurements speaks of. The substrate only sets the lattice in the plane. Strain is positive under tension, against a lattice that in an alloy is interpolated linearly between calculated ones.", "barriers_from_the_first_layer_into_the_second_eV": {"r²SCAN": {"electrons": -1.019, "holes": 0.621}, "HSE06": {"electrons": -1.265, "holes": 0.907}, "dielectric-dependent hybrid": {"electrons": -1.097, "holes": 0.935}, "that hybrid with spin–orbit coupling": {"electrons": -1.091, "holes": 0.92}}, "calculated_alignment": "staggered (type II)", "layers": [{"material": "PbZr₀.₅Ti₀.₅O₃", "is_an_ordered_model_of_an_alloy": true, "strains_along_the_cell_vectors_in_the_plane_percent": [-1.82, -1.82], "principal_strains_in_the_plane_percent": [-1.82, -1.82], "strain_along_the_growth_percent": 2.02, "mean_bonds_A": {"Zr–O": 2.09, "Ti–O": 1.966}, "mean_B_O_B_angles_degrees": {"in the plane": 160.3, "across the plane": 170.9}, "electronic_permittivity_r2scan": 6.71, "share_of_exact_exchange": 0.149, "orbitals_of_the_edges_r2scan": {"valence": {"O 2p": 0.749, "Pb 6s": 0.242}, "conduction": {"O 2p": 0.016, "Zr 4d": 0.223, "Ti 3d": 0.736, "Pb 6p": 0.024}}, "gap_eV": {"r²SCAN": 2.37, "HSE06": 3.214, "dielectric-dependent hybrid": 3.139, "that hybrid with spin–orbit coupling": 3.102}, "structure_before_relaxing_A": {"symbols": ["O", "O", "O", "O", "O", "O", "O", "O", "O", "O", "O", "O", "Zr", "Ti", "Ti", "Zr", "Pb", "Pb", "Pb", "Pb"], "cell": [[5.601, 0.0, 0.0], [0.0, 5.601, 0.0], [0.0, 0.0, 8.157554]], "positions": [[1.260225, 1.540275, -0.203941], [4.060725, 1.260225, 0.203941], [1.540275, 4.340775, -0.203941], [4.340775, 4.060725, 0.203941], [0.280047, 0.0, 2.039388], [2.520453, 2.8005, 2.039388], [1.540275, 1.260225, 4.282718], [4.340775, 1.540275, 3.874836], [1.260225, 4.060725, 4.282718], [4.060725, 4.340775, 3.874836], [-0.280047, 0.0, 6.118165], [3.080547, 2.8005, 6.118165], [0.0, 0.0, 0.0], [2.8005, 2.8005, 0.0], [0.0, 0.0, 4.078777], [2.8005, 2.8005, 4.078777], [2.8005, 0.0, 2.039388], [0.0, 2.8005, 2.039388], [2.8005, 0.0, 6.118165], [0.0, 2.8005, 6.118165]]}, "structure_after_relaxing_A": {"symbols": ["O", "O", "O", "O", "O", "O", "O", "O", "O", "O", "O", "O", "Zr", "Ti", "Ti", "Zr", "Pb", "Pb", "Pb", "Pb"], "cell": [[5.601, 0.0, 0.0], [0.0, 5.601, 0.0], [0.002309, -0.0664, 8.231023]], "positions": [[1.211693, 1.617447, 8.211069], [3.920897, 1.213859, 0.119854], [1.682411, 4.320742, 8.111168], [4.391616, 3.917153, 0.019953], [0.121417, -0.126078, 2.113801], [2.680237, 2.893378, 2.001711], [1.59227, 1.083454, 4.135464], [4.481757, 1.553441, 3.995657], [1.121551, 3.981159, 4.235366], [4.011039, 4.451147, 4.095558], [5.481891, 0.059678, 6.117222], [2.923072, 2.641222, 6.229312], [0.0, -0.0, 0.0], [2.8005, 2.8005, -0.0], [0.001154, -0.0332, 4.115511], [2.801654, 2.7673, 4.115511], [2.769489, -0.056812, 2.067429], [0.032165, 2.824113, 2.048082], [2.83382, -0.009587, 6.163594], [-0.029857, 2.710488, 6.18294]]}}, {"material": "KNbO₃", "is_an_ordered_model_of_an_alloy": false, "strains_along_the_cell_vectors_in_the_plane_percent": [-0.9, -0.9], "principal_strains_in_the_plane_percent": [-0.9, -0.9], "strain_along_the_growth_percent": 0.35, "mean_bonds_A": {"Nb–O": 1.988}, "mean_B_O_B_angles_degrees": {"in the plane": 179.9, "across the plane": 179.9}, "electronic_permittivity_r2scan": 5.69, "share_of_exact_exchange": 0.176, "orbitals_of_the_edges_r2scan": {"valence": {"O 2p": 1.0}, "conduction": {"Nb 4d": 1.0}}, "gap_eV": {"r²SCAN": 1.971, "HSE06": 2.857, "dielectric-dependent hybrid": 2.977, "that hybrid with spin–orbit coupling": 2.932}, "structure_before_relaxing_A": {"symbols": ["O", "O", "O", "O", "O", "O", "O", "O", "O", "O", "O", "O", "Nb", "Nb", "Nb", "Nb", "K", "K", "K", "K"], "cell": [[5.601, 0.0, 0.0], [0.0, 5.601, 0.0], [0.0, 0.0, 8.035584]], "positions": [[1.260225, 1.540275, -0.200918], [4.060725, 1.260225, 0.200918], [1.540275, 4.340775, -0.200918], [4.340775, 4.060725, 0.200918], [0.28001, 0.0, 2.008896], [2.52049, 2.8005, 2.008896], [1.260225, 1.540275, 4.21871], [4.060725, 1.260225, 3.816874], [1.540275, 4.340775, 4.21871], [4.340775, 4.060725, 3.816874], [-0.28001, 0.0, 6.026688], [3.08051, 2.8005, 6.026688], [0.0, 0.0, 0.0], [2.8005, 2.8005, 0.0], [0.0, 0.0, 4.017792], [2.8005, 2.8005, 4.017792], [2.8005, 0.0, 2.008896], [0.0, 2.8005, 2.008896], [2.8005, 0.0, 6.026688], [0.0, 2.8005, 6.026688]]}, "structure_after_relaxing_A": {"symbols": ["O", "O", "O", "O", "O", "O", "O", "O", "O", "O", "O", "O", "Nb", "Nb", "Nb", "Nb", "K", "K", "K", "K"], "cell": [[5.601, 0.0, 0.0], [0.0, 5.601, 0.0], [0.0, 0.0, 8.019698]], "positions": [[1.399585, 1.400906, 8.018855], [4.200085, 1.399594, 0.000842], [1.400915, 4.201406, 8.018855], [4.201415, 4.200094, 0.000842], [0.000996, 0.000121, 2.004924], [2.799504, 2.800621, 2.004924], [1.399585, 1.400906, 4.010691], [4.200085, 1.399594, 4.009006], [1.400915, 4.201406, 4.010691], [4.201415, 4.200094, 4.009006], [5.600004, -0.000121, 6.014773], [2.801496, 2.800379, 6.014773], [0.0, 0.0, 0.0], [2.8005, 2.8005, 0.0], [0.0, 0.0, 4.009849], [2.8005, 2.8005, 4.009849], [2.80046, -1.7e-05, 2.004924], [4e-05, 2.800483, 2.004924], [2.80054, 1.7e-05, 6.014773], [-4e-05, 2.800517, 6.014773]]}}], "superlattice": {"thicknesses_A": {"KNbO₃": 22.1, "PbZr₀.₅Ti₀.₅O₃": 26.8}, "atoms_held": [1, 3, 6, 8, 11, 14, 17, 20, 23, 26, 29, 31, 34, 36, 39, 42, 45, 48, 51, 53, 56, 59, 63, 66, 70, 73, 76, 79, 82, 85, 89, 92, 95, 98, 102, 105, 108, 111, 115, 118], "structure_before_relaxing_A": {"symbols": ["O", "O", "O", "O", "O", "O", "O", "O", "O", "O", "O", "O", "O", "O", "O", "O", "O", "O", "O", "O", "O", "O", "O", "O", "O", "O", "O", "O", "O", "O", "O", "O", "O", "Nb", "Nb", "Nb", "Nb", "Nb", "Nb", "Nb", "Nb", "Nb", "Nb", "Nb", "K", "K", "K", "K", "K", "K", "K", "K", "K", "K", "K", "O", "O", "O", "O", "O", "O", "O", "O", "O", "O", "O", "O", "O", "O", "O", "O", "O", "O", "O", "O", "O", "O", "O", "O", "O", "O", "O", "O", "O", "O", "O", "O", "O", "O", "O", "O", "O", "O", "O", "Zr", "Zr", "Zr", "Ti", "Ti", "Ti", "Ti", "Ti", "Ti", "Ti", "Zr", "Zr", "Zr", "Pb", "Pb", "Pb", "Pb", "Pb", "Pb", "Pb", "Pb", "Pb", "Pb", "Pb", "Pb", "Pb"], "cell": [[5.601, 0.0, 0.0], [0.0, 5.601, 0.0], [0.007504, -0.2158, 48.804994]], "positions": [[1.407089, 1.185106, 48.804152], [1.399585, 1.400906, 8.018855], [1.399585, 1.400906, 16.038553], [4.200085, 1.399594, 8.02054], [4.200085, 1.399594, 16.040238], [1.408419, 3.985606, 48.804152], [1.400915, 4.201406, 8.018855], [1.400915, 4.201406, 16.038553], [4.201415, 4.200094, 8.02054], [4.201415, 4.200094, 16.040238], [0.000996, 0.000121, 2.004924], [5.601996, 0.000121, 10.024622], [5.601996, 0.000121, 18.04432], [2.799504, 2.800621, 2.004924], [2.799504, 2.800621, 10.024622], [2.799504, 2.800621, 18.04432], [1.399585, 1.400906, 4.010691], [1.399585, 1.400906, 12.030389], [1.399585, 1.400906, 20.050087], [4.200085, 1.399594, 4.009006], [4.200085, 1.399594, 12.028704], [4.200085, 1.399594, 20.048402], [1.400915, 4.201406, 4.010691], [1.400915, 4.201406, 12.030389], [1.400915, 4.201406, 20.050087], [4.201415, 4.200094, 4.009006], [4.201415, 4.200094, 12.028704], [4.201415, 4.200094, 20.048402], [5.600004, -0.000121, 6.014773], [5.600004, -0.000121, 14.034471], [2.801496, 2.800379, 6.014773], [2.801496, 2.800379, 14.034471], [2.801496, 2.800379, 22.054169], [-0.0, -0.0, 0.0], [5.601, -0.0, 8.019698], [5.601, -0.0, 16.039396], [2.8005, 2.8005, 8.019698], [2.8005, 2.8005, 16.039396], [5.601, -0.0, 4.009849], [5.601, -0.0, 12.029547], [5.601, -0.0, 20.049245], [2.8005, 2.8005, 4.009849], [2.8005, 2.8005, 12.029547], [2.8005, 2.8005, 20.049245], [2.80046, -1.7e-05, 2.004924], [2.80046, -1.7e-05, 10.024622], [2.80046, -1.7e-05, 18.04432], [5.60104, 2.800483, 2.004924], [5.60104, 2.800483, 10.024622], [5.60104, 2.800483, 18.04432], [2.80054, 1.7e-05, 6.014773], [2.80054, 1.7e-05, 14.034471], [5.60096, 2.800517, 6.014773], [5.60096, 2.800517, 14.034471], [5.60096, 2.800517, 22.054169], [1.209961, 1.667247, 24.091972], [1.21227, 1.600847, 32.322994], [1.214579, 1.534447, 40.554018], [3.921474, 1.197259, 24.23178], [3.923784, 1.130859, 32.462803], [3.926092, 1.064459, 40.693826], [3.920897, 1.213859, 0.119854], [1.68068, 4.370542, 23.992071], [1.682989, 4.304142, 32.223094], [1.685298, 4.237742, 40.454117], [4.392194, 3.900553, 24.131878], [4.394503, 3.834153, 32.362902], [4.396812, 3.767753, 40.593924], [4.391616, 3.917153, 0.019953], [0.121994, 5.458322, 26.225727], [0.124303, 5.391922, 34.45675], [0.126612, 5.325522, 42.687773], [2.680814, 2.876778, 26.113636], [2.683124, 2.810378, 34.34466], [2.685432, 2.743978, 42.575682], [1.592848, 1.066854, 28.24739], [1.595156, 1.000454, 36.478413], [1.597466, 0.934054, 44.709436], [4.482334, 1.536841, 28.107583], [4.484644, 1.470441, 36.338606], [4.486952, 1.404041, 44.569629], [1.122128, 3.964559, 28.347292], [1.124437, 3.898159, 36.578315], [1.126746, 3.831759, 44.809338], [4.011617, 4.434547, 28.207484], [4.013926, 4.368147, 36.438506], [4.016235, 4.301747, 44.669529], [5.48016, 0.109478, 21.998125], [5.482468, 0.043078, 30.229148], [5.484778, -0.023322, 38.460171], [5.487086, -0.089722, 46.691194], [2.92365, 2.624622, 30.341238], [2.925958, 2.558222, 38.57226], [2.928268, 2.491822, 46.803284], [5.601578, -0.0166, 24.111926], [5.603887, -0.083, 32.342949], [5.606196, -0.1494, 40.573972], [2.801078, 2.7839, 24.111926], [2.803386, 2.7175, 32.342949], [2.805695, 2.6511, 40.573972], [2.8005, 2.8005, 0.0], [5.602732, -0.0498, 28.227437], [5.60504, -0.1162, 36.45846], [5.60735, -0.1826, 44.689483], [2.802232, 2.7507, 28.227437], [2.804541, 2.6843, 36.45846], [2.80685, 2.6179, 44.689483], [2.770066, -0.073412, 26.179355], [2.772376, -0.139812, 34.410378], [2.774684, 5.394788, 42.641401], [0.032742, 2.807513, 26.160008], [0.035051, 2.741113, 34.39103], [0.03736, 2.674713, 42.622054], [2.832088, 0.040213, 22.044496], [2.834397, -0.026187, 30.27552], [2.836706, -0.092587, 38.506542], [2.839016, -0.158987, 46.737566], [5.571721, 2.693888, 30.294866], [5.57403, 2.627488, 38.525889], [5.576338, 2.561088, 46.756912]]}, "structure_after_relaxing_A": {"symbols": ["O", "O", "O", "O", "O", "O", "O", "O", "O", "O", "O", "O", "O", "O", "O", "O", "O", "O", "O", "O", "O", "O", "O", "O", "O", "O", "O", "O", "O", "O", "O", "O", "O", "Nb", "Nb", "Nb", "Nb", "Nb", "Nb", "Nb", "Nb", "Nb", "Nb", "Nb", "K", "K", "K", "K", "K", "K", "K", "K", "K", "K", "K", "O", "O", "O", "O", "O", "O", "O", "O", "O", "O", "O", "O", "O", "O", "O", "O", "O", "O", "O", "O", "O", "O", "O", "O", "O", "O", "O", "O", "O", "O", "O", "O", "O", "O", "O", "O", "O", "O", "O", "Zr", "Zr", "Zr", "Ti", "Ti", "Ti", "Ti", "Ti", "Ti", "Ti", "Zr", "Zr", "Zr", "Pb", "Pb", "Pb", "Pb", "Pb", "Pb", "Pb", "Pb", "Pb", "Pb", "Pb", "Pb", "Pb"], "cell": [[5.601, 0.0, 0.0], [0.0, 5.601, 0.0], [0.007504, -0.2158, 48.804994]], "positions": [[1.41972, 1.149169, 48.756875], [1.399585, 1.400906, 8.018855], [1.431618, 1.385638, 16.039277], [4.200085, 1.399594, 8.02054], [4.239453, 1.402589, 16.04475], [1.39781, 3.93437, 48.723463], [1.400915, 4.201406, 8.018855], [1.432748, 4.210557, 16.035641], [4.201415, 4.200094, 8.02054], [4.239722, 4.191143, 16.04012], [0.001, 0.002206, 1.974595], [5.601996, 0.000121, 10.024622], [5.607317, -0.01459, 18.05082], [2.796008, 2.826506, 1.993089], [2.799504, 2.800621, 10.024622], [2.791216, 2.799386, 18.034079], [1.387285, 1.44346, 3.989924], [1.399585, 1.400906, 12.030389], [1.375467, 1.389645, 20.061108], [4.211731, 1.444164, 3.986636], [4.200085, 1.399594, 12.028704], [4.159763, 1.375042, 20.018741], [1.40371, 4.251217, 3.998811], [1.400915, 4.201406, 12.030389], [1.361482, 4.172089, 20.077822], [4.194175, 4.251435, 3.997204], [4.201415, 4.200094, 12.028704], [4.155305, 4.207803, 20.044375], [5.599145, 0.014594, 6.004157], [5.600004, -0.000121, 14.034471], [2.800804, 2.811011, 6.011236], [2.801496, 2.800379, 14.034471], [2.838686, 2.722553, 22.049182], [-0.004278, 0.114668, 0.034399], [5.601, 0.0, 8.019698], [5.520199, -0.003463, 16.016549], [2.8005, 2.8005, 8.019698], [2.715736, 2.798264, 16.067831], [5.60033, -0.07651, 4.032676], [5.601, 0.0, 12.029547], [5.690683, 0.003337, 20.014868], [2.799778, 2.722708, 3.963744], [2.8005, 2.8005, 12.029547], [2.886406, 2.808773, 20.102168], [2.797234, 0.01228, 1.975591], [2.80046, -1.7e-05, 10.024622], [2.805031, -0.002417, 18.035268], [5.601564, 2.820934, 1.972457], [5.60104, 2.800483, 10.024622], [5.596573, 2.795949, 18.040895], [2.800241, -0.01204, 6.014422], [2.80054, 1.7e-05, 14.034471], [5.600663, 2.785856, 6.013689], [5.60096, 2.800517, 14.034471], [5.650469, 2.809862, 22.09752], [1.289017, 1.598991, 24.166975], [1.21227, 1.600847, 32.322994], [1.213363, 1.521876, 40.540608], [3.947856, 1.204388, 24.150786], [3.923784, 1.130859, 32.462803], [3.910418, 1.036134, 40.672904], [4.177543, 1.366573, -0.04113], [1.669755, 4.335197, 24.032753], [1.682989, 4.304142, 32.223094], [1.674189, 4.21568, 40.497034], [4.33981, 3.949538, 24.185618], [4.394503, 3.834153, 32.362902], [4.395563, 3.755825, 40.607216], [4.195131, 4.1569, -0.061878], [0.07956, 5.461899, 26.242114], [0.124303, 5.391922, 34.45675], [0.105283, 5.343101, 42.705293], [2.729813, 2.828834, 26.124653], [2.683124, 2.810378, 34.34466], [2.694577, 2.628742, 42.589633], [1.604684, 1.062638, 28.24644], [1.595156, 1.000454, 36.478413], [1.618014, 0.899183, 44.728842], [4.490345, 1.544056, 28.11833], [4.484644, 1.470441, 36.338606], [4.46709, 1.347628, 44.658356], [1.117608, 3.955933, 28.324604], [1.124437, 3.898159, 36.578315], [1.112586, 3.785826, 44.756062], [4.008015, 4.443765, 28.227443], [4.013926, 4.368147, 36.438506], [4.053169, 4.260741, 44.688887], [5.474285, 0.005462, 22.017516], [5.497408, 0.039556, 30.231418], [5.484778, -0.023322, 38.460171], [5.607235, -0.268272, 46.752093], [2.915018, 2.624282, 30.343953], [2.925958, 2.558222, 38.57226], [2.789747, 2.489898, 46.815318], [5.643845, -0.004842, 24.126352], [5.603887, -0.083, 32.342949], [5.608346, -0.139314, 40.580784], [2.819574, 2.812727, 24.157918], [2.803386, 2.7175, 32.342949], [2.811627, 2.656497, 40.585808], [2.810338, 2.934058, 0.033846], [5.614173, -0.037848, 28.228603], [5.60504, -0.1162, 36.45846], [5.620929, -0.138985, 44.708889], [2.812163, 2.765049, 28.240122], [2.804541, 2.6843, 36.45846], [2.823112, 2.659888, 44.715945], [2.823134, -0.015596, 26.181468], [2.772376, -0.139812, 34.410378], [2.801113, 5.493263, 42.655556], [0.043974, 2.833321, 26.163022], [0.035051, 2.741113, 34.39103], [0.064443, 2.731919, 42.652975], [2.93257, 0.079501, 22.209414], [2.838466, -0.017847, 30.281596], [2.836706, -0.092587, 38.506542], [2.800326, -0.004494, 46.791899], [5.583952, 2.703601, 30.300892], [5.57403, 2.627488, 38.525889], [5.663006, 2.819753, 46.79172]]}}, "run_times": ["r²SCAN relaxation of a strained layer in the DFT code, 4 runs (20 atoms): 15 to 67 s each on 16 vCPUs (AMD EPYC, Intel Xeon).", "r²SCAN bands and permittivity of a strained layer in the DFT code, 2 runs (20 atoms): 80 to 145 s each on 16 vCPUs (Intel Xeon).", "r²SCAN, HSE06, dielectric-dependent hybrid and spin–orbit levels of a strained layer in the DFT code, 2 runs (20 atoms): 156 to 291 s each on 16 vCPUs (Intel Xeon).", "r²SCAN relaxation of the superlattice (120 atoms): 498 s on 16 vCPUs (Intel Xeon)."]}